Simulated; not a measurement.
{"formula": "Cs2TaI2Cl4", "space_group": "I4/mmm", "property": "refractive index and optical absorption", "method": {"name": "r²SCAN+rVV10 by independent particles, moved to HSE06's gap, without excitons, local fields, phonons or spin–orbit coupling", "program": "dft", "known_error": "We have no test on magnets, and in our tests on 54 other crystals with direct gaps over 1.2 eV, it missed the refractive index measured below the gap by 3% on average."}, "notes": ["Spin–orbit coupling, which is left out, may change the gap and this spectrum.", "The onsets share the error of HSE06's gap. In our one test on a magnet of a 4d or 5d metal HSE06's gap was about 2 eV wider than the measured one, and in 44 magnetic insulators of 3d metals it missed by 0.7 eV on average.", "Coordinates of k are in the reciprocal axes of the conventional cell.", "The remaining notes are on the crystal's structure and ground state.", "Without a U, the gap in r²SCAN+rVV10 of a compound with moments on an open d shell can be several times too narrow.", "The magnetic orders were compared without spin–orbit coupling, which is strong on Ta, and can change which is lowest.", "r²SCAN+rVV10 can choose the wrong magnetic order, or give one to a crystal that really has none."], "caution": "Some of these results are doubtful; see the notes after them.", "structure": {"cell": {"a": 7.756, "c": 10.261}, "sites": [["Cs", "4d", 0, 0.5, 0.25], ["Ta", "2a", 0, 0, 0], ["I", "4e", 0, 0, 0.274], ["Cl", "8h", 0.2193, 0.2193, 0]], "relaxed_in": "r²SCAN+rVV10", "starting_structure": "a calculated one from the Alexandria database"}, "values": {"refractive_index_at_long_wavelengths": 1.99, "electronic_permittivity": 3.95, "refractive_index_at_589_nm": 1.84, "refractive_index_at_589_nm_by_polarisation": {"across c": 1.82, "along c": 1.89}, "birefringence_at_long_wavelengths": 0.137, "birefringence_at_589_nm": 0.067, "abbe_number": null, "onset_of_direct_absorption_at_1_per_μm_eV": 1.51, "onset_above_band_gap_eV": 0.54, "onset_of_direct_absorption_at_10_per_μm_eV": 1.56, "direct_absorption_at_589_nm_per_μm": 0, "efficiency_of_an_ideal_solar_cell_0.5_μm_thick_by_direct_absorption_percent": 7.0}, "ground_state": {"method": "r²SCAN+rVV10", "program": "dft", "energy_above_hull_meV_per_atom": 11, "magnetic_order": "ferromagnetic", "kind_of_order_is_decided_in_this_method": false}, "notes_on_the_results": {"notes": ["Every transition is moved up by 0.93 eV, which makes the least direct gap 1.21 eV, as in HSE06. The band gap in HSE06 is 0.97 eV, and without phonons nothing is absorbed between the two.", "The transition across r²SCAN+rVV10's least direct gap, at the zone-boundary point k = (0, 0, 1), is forbidden or nearly so: its Kane energy 2|p|²/m is under 0.01 eV. No transition at that point up to 3.0 eV higher has a mean Kane energy of 1 eV.", "Direct absorption that is under 1 per μm, but can still matter in a thick piece, begins at the least direct gap of 1.21 eV.", "The polarisations' onsets lie close together: their spread, from where one reaches 1 per μm to where all do, is 0.03 eV.", "Up to 8 eV, the mean ε₂, smoothed by 0.1 eV, has peaks of 2.9 at 1.6 eV, 2.0 at 4.1 eV, 0.99 at 4.9 eV and 4.0 at 6.1 eV.", "The mean index rises by 0.2652 from 656 to 486 nm, for an Abbe number of 3.2, which doesn't count, since the crystal absorbs at or near those wavelengths.", "Sunlight (AM1.5G) offers 49.8 mA/cm² above the band gap of 0.97 eV, of which a film 500 nm thick on a mirror, with no reflection at its front, absorbs 11.9 by direct transitions. With only the radiative loss of a perfect absorber with that gap, a film's efficiency would be 7.0%. That is as uncertain as the absorption near the edge.", "The shift exceeds the gap that it corrects, so the strength of the absorption near the edge is uncertain. Where that absorption is strong, the index is uncertain too, even at long wavelengths. In a magnet one shift for all transitions is crude, and those within an ion's own shell, which colour many such crystals, are missing. Its magnetic order, with its orbitals, has less symmetry than the given structure, and so adds to any difference between polarisations. Domains, or warmth, would average that part out. If p, d or f levels of I form a band edge, spin–orbit coupling mixes them, which can brighten a weak or forbidden transition, though not one that parity forbids.", "The order of its spins splits polarisations that the given structure makes alike, so the spread of the onsets is unsure, and the birefringence may owe something to that order.", "The remaining notes are on the crystal's structure and ground state.", "The magnetic order is undecided, since the lowest states are too close to rank with confidence. The spins lie 7.5 Å or more apart and hardly couple, so they would be paramagnetic at all but the lowest temperatures.", "A distortion to a lower symmetry strains the crystal by up to 0.3% and shifts atoms by up to 0.02 Å, which is averaged out in the structure that is given."]}, "run_times": {"this_property": ["HSE06 single point with band energies, 2 runs (9 atoms, 3×3×3 k-mesh, bands at 5 k-points, spin-polarised): 33 to 36 s each on 16 vCPUs (Intel Xeon).", "PBEsol+U single point, 2 runs (9 atoms, 2×2×2 k-mesh, spin-polarised): 6 to 7 s each on 4 vCPUs (Intel Xeon).", "PBEsol+U search for the lowest filling of the orbitals (9 atoms, 2×2×2 k-mesh, spin-polarised, light settings): 57 s on 4 vCPUs (Intel Xeon).", "r²SCAN+rVV10 single point with independent-particle optics (9 atoms, 5×5×5 k-mesh, 106 bands, k·p interpolation between the k-points, spin-polarised): 35 s on 16 vCPUs (Intel Xeon).", "r²SCAN+rVV10 single point with independent-particle optics (9 atoms, 5×5×5 k-mesh, 1 k-point for the optics, 18 empty bands, spin-polarised): 19 s on 16 vCPUs (AMD EPYC).", "Together these used 37 vCPU-minutes."]}}